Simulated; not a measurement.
{"formula": "AgRuF6", "space_group": "R-3", "property": "electronic permittivity and Born charges", "method": {"name": "HSE06 perturbation theory, with the ions held, on the structure from r²SCAN, in its magnetic order and averaged over that order's domains", "program": "dft", "known_error": "In our tests of HSE06 on 15 magnetic insulators, beside four in which it gave no value or didn't finish, the electronic permittivity was typically 6% from the measured one, and no crystal's mean error was much over 10%, except in two compounds of Eu, whose values were 20 and 51% too high, but no tested crystal had a moment on a 4d or 5d metal."}, "notes": ["The indices and the reflectance, at normal incidence, hold well below the gap and above the vibrations, and the polarisability is by Clausius and Mossotti's relation. A single permittivity is a mean over directions, and the single index and the reflectance follow from the mean electronic permittivity. The principal indices are listed lowest first, and the birefringence is their spread.", "Tensors have x along a and y in the plane of a and b, and a Born tensor is that of the atom at its site's listed position, with a row for each direction of the field.", "The structure's stability wasn't tested in HSE06.", "The remaining notes are on the crystal's structure and ground state.", "r²SCAN can choose the wrong magnetic order, or give one to a crystal that really has none."], "caution": "Some of these results are doubtful; see the notes after them.", "structure": {"cell": {"a": 5.192, "c": 15.069}, "sites": [["Ag", "3a", 0, 0, 0], ["Ru", "3b", 0, 0, 0.5], ["F", "18f", 0.0174, 0.3022, 0.4274]], "relaxed_in": "r²SCAN", "starting_structure": "a calculated one from the Alexandria database"}, "values": {"electronic_permittivity": 3.38, "refractive_index": 1.84, "principal_refractive_indices": [1.808, 1.808, 1.897], "birefringence": 0.089, "reflectance_below_the_gap": 0.087, "electronic_polarisability_Å3_per_formula_unit": 12.4, "electronic_permittivity_tensor": [[3.27, 0, 0], [0, 3.27, 0], [0, 0, 3.6]], "born_charges_e": [{"site": "Ag", "mean": 1.29, "tensor": [[1.23, 0.11, 0], [-0.11, 1.23, 0], [0, 0, 1.41]]}, {"site": "Ru", "mean": 5.03, "tensor": [[5.01, -0.37, 0], [0.37, 5.01, 0], [0, 0, 5.08]]}, {"site": "F", "mean": -1.05, "tensor": [[-0.89, 0.53, -0.52], [0.45, -1.19, 0.67], [-0.48, 0.65, -1.08]]}]}, "ground_state": {"method": "r²SCAN", "program": "dft", "energy_above_hull_meV_per_atom": 0, "magnetic_order": "antiferromagnetic"}, "notes_on_the_results": {"notes": ["Where the gap without exact exchange is narrow or closed, as it is here, HSE06's electronic permittivity can be far off.", "The remaining notes are on the crystal's structure and ground state.", "Without a U, the gap in r²SCAN of a compound with moments on an open d shell can be several times too narrow.", "The ground state leaves out spin–orbit coupling, which is strong on Ru, and can change or remove the moments, and with them the order and any gap."]}, "run_times": {"this_property": ["HSE06 single point (16 atoms, 48 k-points, spin-polarised): 61 s on 16 vCPUs (Intel Xeon).", "HSE06 DFPT permittivity and Born charges with their ground state (16 atoms, 48 k-points, further k-points of its own for the field's response, spin-polarised): 11 min on 32 vCPUs (AMD EPYC).", "Together these used 6.1 vCPU-hours."]}}